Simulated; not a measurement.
{"series": "Ni(CH2CHCH2)2* → Ni(CH2CHCH2)(CH2CCH2)* + H* on NiSi₂(111)", "what_changes": "the layer that covers the face", "about": "These values are gathered from the members' own records, and the series may have further members that aren't given here. A pair of members is compared in the methods that have both. The methods disagree on it if two put it in opposite orders, each by more than any stated margin, and it's otherwise too close to tell if one is within that margin. Signs are counted likewise. A percentage is null where the mean size is within the margin. Agreement between methods doesn't show that they're right.", "quantities": [{"quantity": "the top above the free molecule, in eV", "methods_and_checks": ["Plane-wave PAW DFT. rev-vdW-DF2 made the structures and vibrations, from starts that learned potentials proposed, and r²SCAN+rVV10, optB88-vdW and RPBE are single points on those structures. optB88-vdW is close kin to rev-vdW-DF2, so their agreement shows little. RPBE has no dispersion, so it binds large fragments too weakly, to the slab and to each other. A star marks what is adsorbed. Energies are electronic, with no zero-point energy unless they say so. PET-MAD ran with D3 dispersion. A covered cell keeps its whole layer, and no barrier to getting through that is counted. Against 15 barriers of small molecules on Ru, Rh, Ir and NiAl, derived from measurements (three are those of functionals that match molecular beams, one of them RPBE), the mean absolute error was 0.41 eV (46% of the mean size) in rev-vdW-DF2, 0.50 (55%) in r²SCAN+rVV10, 0.35 (39%) in optB88-vdW and 0.16 (18%) in RPBE. On average rev-vdW-DF2 put the 7 from the gas 0.56 eV (77%) too low, the 5 splittings on the surface 0.29 eV (31%) too low and the 3 recombinations 0.28 eV (22%) too high. In rev-vdW-DF2, 29 differences between them of over 0.2 eV (0.87 on average) were 58% off, and 86% had the right sign. So rev-vdW-DF2 missed our pass mark (0.2 eV and 25%, with differences under 50% off and 85% right in sign). RPBE met it. Trends between faces are barely tested. No measured case had a halogen, a precursor or a large ligand, or was on Mo or a silicide. That check is of clean faces. Among spectators only two values were checked, water's binding among O on Ru and CO's barrier to burning among O on Rh (with 0.44 of a layer, against the measured 0.5), and the mean absolute error was 0.18 eV (20% of the mean size) in rev-vdW-DF2, 0.33 (37%) in r²SCAN+rVV10, 0.18 (21%) in optB88-vdW and 0.27 (30%) in RPBE. These are too few for a pass."], "members": [{"member": "none", "rev-vdW-DF2": -1.47, "r²SCAN+rVV10": -1.68, "optB88-vdW": -1.53, "RPBE": -0.11}, {"member": "N(CH3)2*, 3 in the cell, or 2.6 a nm²", "note": "Its own record lists doubts.", "r²SCAN+rVV10": -0.73, "optB88-vdW": -0.71, "RPBE": 1.63}, {"member": "CH2CHCH2*, 6 in the cell, or 5.2 a nm²", "note": "Its own record lists doubts. ", "r²SCAN+rVV10": 1.75, "optB88-vdW": 1.92, "RPBE": 4.07}, {"member": "CH3*, 6 in the cell, or 5.2 a nm²", "note": "Its own record lists doubts.", "rev-vdW-DF2": 0.0, "r²SCAN+rVV10": -0.19, "optB88-vdW": -0.05, "RPBE": 2.27}, {"member": "I*, 6 in the cell, or 5.2 a nm²", "rev-vdW-DF2": -0.43, "r²SCAN+rVV10": -0.7, "optB88-vdW": -0.4, "RPBE": 1.98}, {"member": "Cl*, 9 in the cell, or 7.8 a nm²", "note": "Its own record lists doubts. ", "rev-vdW-DF2": 1.9, "r²SCAN+rVV10": 1.91, "optB88-vdW": 1.82, "RPBE": 4.0}, {"member": "H*, 9 in the cell, or 7.8 a nm²", "note": "Its own record lists doubts. ", "rev-vdW-DF2": -0.15, "r²SCAN+rVV10": -0.03, "optB88-vdW": -0.04, "RPBE": 1.45}, {"member": "Ni*, 18 in the cell, or 15.6 a nm²", "note": "Its own record lists doubts.", "rev-vdW-DF2": -1.54, "r²SCAN+rVV10": -1.9, "optB88-vdW": -1.37, "RPBE": 0.33}, {"member": "Si*, 18 in the cell, or 15.6 a nm²", "note": "Its own record lists doubts.", "rev-vdW-DF2": -0.1, "r²SCAN+rVV10": -0.09, "optB88-vdW": -0.18, "RPBE": 1.07}]}]}